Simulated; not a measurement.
{"formula": "Er2(C2O4)(HPO3)2·4H2O", "space_group": "P-1", "property": "relaxed structure and formation energy", "method": {"name": "r²SCAN", "program": "our DFT code", "known_error": "On compounds of trivalent lanthanides with 4f in the core in our tests, it missed measured volumes by 1.5% and five formation enthalpies by 0.1 eV per atom on average. Its competing phases and elements may have used any of our builds. Put on one zero, their energies agreed within 0.13 meV per atom in nine of ten, but about one magnetic run in fifty ended in another state."}, "notes": ["The hull is built from a list of measured and predicted phases of these elements, in the same method. Most of those were relaxed by a learned potential and then loosely by DFT, which in a few left the potential's cell as it was.", "The formation energy leaves out zero-point energy, which matters with so much hydrogen.", "A label such as H1 counts that element's sites, in the structure's order.", "Our list of phases has no other structure of this formula, so none was compared.", "Er is calculated as trivalent, with its 4f electrons held in the core, so their moment and levels are left out. Its PAW file is pslibrary's, regenerated with an added f projector that was set by agreement with VASP.", "Holding 4f in the core leaves false steps in formation energy from one lanthanide to the next. In our tests against measurement, and relative to La₂O₃, the sesquioxides in plain r²SCAN are bound too weakly by 0.4 eV for each Pr, 0.25 for Nd and 0.1 for Sm, and too strongly by up to 0.1 for Tb to Er and 0.2 for Tm. Gd's and Lu's, with 4f in the valence, are 0.15 and 0.2 too weak on that scale. The steps are smaller in alloys. The energy above the hull mostly cancels these steps. A frozen 4f shell overstates the lanthanides' contraction. In our r²SCAN tests against measured cells, insulators' volumes were typically 2% too large with Pr or Nd and 1 to 2% too small with Dy to Tm, against 0.5% too large with Y, La or Lu.", "The gap in r²SCAN is usually too narrow, but the 4f levels that are left out, above all Pr's and Tb's, can really lie inside a wide gap, and make the real one narrower still."], "structure": {"cell": {"a": 6.395, "b": 6.801, "c": 7.5, "alpha": 110.76, "beta": 94.67, "gamma": 91}, "sites": [["Er", "2i", 0.1228, 0.2211, 0.4338], ["H", "2i", 0.1655, 0.5162, 0.8169], ["H", "2i", 0.275, 0.3202, 0.8519], ["H", "2i", 0.391, 0.7094, 0.2957], ["H", "2i", 0.5465, 0.152, 0.9314], ["H", "2i", 0.5435, 0.7628, 0.8722], ["C", "2i", 0.0646, 0.9074, 0.0011], ["P", "2i", 0.3327, 0.747, 0.4794], ["O", "2i", 0.0597, 0.7553, 0.8448], ["O", "2i", 0.1642, 0.9227, 0.1559], ["O", "2i", 0.1796, 0.5671, 0.4702], ["O", "2i", 0.1987, 0.9428, 0.5371], ["O", "2i", 0.2002, 0.3688, 0.7567], ["O", "2i", 0.4229, 0.212, 0.9926], ["O", "2i", 0.4672, 0.2289, 0.3897]], "relaxed_in": "r²SCAN", "before_relaxation": {"source": "a measured one from the Crystallography Open Database", "space_group": "P-1", "cell": {"a": 6.44, "b": 6.833, "c": 7.675, "alpha": 111.65, "beta": 95.76, "gamma": 91.1}, "sites": [["Er", "2i", 0.1234, 0.2192, 0.4316], ["H", "2i", 0.1733, 0.5126, 0.8428], ["H", "2i", 0.273, 0.329, 0.8363], ["H", "2i", 0.3622, 0.7204, 0.2978], ["H", "2i", 0.4887, 0.0841, 0.8984], ["H", "2i", 0.4963, 0.7233, 0.8776], ["C", "2i", 0.0562, 0.9028, 0.0007], ["P", "2i", 0.3302, 0.7476, 0.4792], ["O", "2i", 0.0509, 0.7525, 0.8465], ["O", "2i", 0.1464, 0.9155, 0.1537], ["O", "2i", 0.1815, 0.5699, 0.4765], ["O", "2i", 0.1979, 0.9417, 0.5357], ["O", "2i", 0.2036, 0.3733, 0.7525], ["O", "2i", 0.4209, 0.2103, 0.9903], ["O", "2i", 0.4663, 0.2208, 0.3945]]}}, "values": {"formation_energy_eV_per_atom": -1.812, "energy_above_hull_meV_per_atom": 114, "band_gap_eV": 4.28, "gap_is_direct": false, "least_direct_gap_eV": 4.33, "density_g_per_cm3": 3.58, "volume_Å3_per_atom": 10.12, "magnetic_order_without_4f_moments": "none", "dimensions_of_bonding": 3, "is_polar": false, "nearest_neighbours_Å": {"H–O": 0.97, "C–O": 1.25, "H–P": 1.39, "P–O": 1.52, "Er–O": 2.26}, "neighbours": {"Er": "8 O at 2.26 to 2.43 Å", "H1 and H2": "1 O at 0.98 Å, facing 1 O at 1.72 Å (O–H···O 160 to 172°)", "H3": "1 P at 1.39 Å", "H4": "1 O at 0.97 Å, facing 1 O at 2.03 Å (O–H···O 169°)", "H5": "1 O at 0.97 Å, facing 1 O at 1.98 Å (O–H···O 165°)", "C": "2 O at 1.25 and 1.26 Å (127° apart) and 1 C at 1.52 Å", "P": "1 H at 1.39 Å and 3 O (1 at 1.52, 1 at 1.53 and 1 at 1.55 Å)", "O1 and O2": "1 C at 1.25 to 1.26 Å and 1 Er at 2.37 to 2.38 Å", "O3 and O4": "1 P at 1.53 to 1.55 Å and 2 Er at 2.29 to 2.43 Å", "O5": "2 H at 0.98 Å (110° apart) and 1 Er at 2.28 Å", "O6": "2 H at 0.97 Å (105° apart)", "O7": "1 P at 1.52 Å and 1 Er at 2.26 Å"}, "shortest_distances_of_other_pairs_Å": {"Er–Er": 3.83}, "lowest_mixture_of_other_formulas": [{"formula": "H2O", "space_group": "Cmc2_1", "share_of_atoms": 0.5, "formation_energy_eV_per_atom": -1.045, "structure_is_from": "the Materials Project"}, {"formula": "ErPO4", "space_group": "I4_1/amd", "share_of_atoms": 0.4, "formation_energy_eV_per_atom": -3.337, "structure_is_from": "the Materials Project"}, {"formula": "CO2", "space_group": "Pa-3", "share_of_atoms": 0.05, "formation_energy_eV_per_atom": -1.365, "structure_is_from": "the Materials Project"}, {"formula": "C", "share_of_atoms": 0.05}], "energy_above_that_mixture_meV_per_atom": 114}, "measured": ["Measured at an unlisted temperature: a = 6.440 Å, b = 6.833 Å, c = 7.675 Å, α = 111.65°, β = 95.76° and γ = 91.10° (Wang et al., Chemistry of Materials, 2008; COD 4001162). The relaxed volume is 2.6% smaller. In the measured cell, the relaxed fractional coordinates put every atom but H within 0.13 Å of its measured place, and every H within 0.56 Å. A measured place of H is often rough, above all where it was found with X-rays, which hardly see H and put it too near the atom that it is bonded to.", "Measured: volume 10.39 Å³/atom (293 K, diffraction)."], "notes_on_the_results": {"notes": ["DFT reaches this structure both by itself and after a learned potential has taken the relaxation's first steps. No distortion of lower symmetry was looked for, except any that an order of spins or orbitals brings, so the crystal may be unstable against one.", "Through its 8 O, Er shares edges with 2 Er and 1 P, and corners with 3 P. Through its 3 O, P shares an edge with 1 Er, and corners with 3 Er. That count leaves out C.", "The formation energy is relative to hcp Er (taken without spin, though weak 5d moments would lower that metal by about 20 meV per atom in r²SCAN with 4f frozen), H₂ molecules, graphite, black P (measured enthalpies usually start from red P or else from white P, which lies higher) and O₂ molecules.", "No moments survive from a start with parallel spins.", "The band gap is indirect, from the zone-boundary point k = (0.5, −0.5, 0) to the zone-boundary point k = (0, 0.5, −0.5). The least direct gap lies at Γ. Here k is in the reciprocal axes of the conventional cell."]}, "run_times": {"relaxation_and_ground_state": ["The learned potential PET-OMat, first guess at the structure, which DFT may not use (30 atoms): 19 s on 4 vCPUs (AMD EPYC).", "Our DFT code, r²SCAN single point, 2 runs (30 atoms, 36 k-points, spin-polarised): 9 s each on 16 vCPUs (AMD EPYC).", "Our DFT code, r²SCAN relaxation, 4 runs (30 atoms): from 11 s (3×3×3 k-mesh, 4 steps) to 43 s (3×3×3 k-mesh, 10 steps) on 16 vCPUs, summing to 91 s.", "Our DFT code, r²SCAN single point with band energies, 3 runs (30 atoms, 36 k-points): from 8 s (bands at 15 k-points) to 23 s (bands at 141 k-points) on 16 vCPUs (AMD EPYC), summing to 41 s.", "Together these used 41 vCPU-minutes."]}}